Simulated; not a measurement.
{"formula": "C5H7ClNO4PZn", "space_group": "P2_1/c", "property": "band gap", "method": {"name": "HSE06, without phonons or spin–orbit coupling, but for the values that name the coupling", "program": "dft", "known_error": "In our tests on crystals other than halides to which it gave 4 to 6 eV, HSE06 missed 14 measured band gaps by 0.4 eV on average, nearly always too narrow, and 28 edges of absorption by as much, either way."}, "notes": ["HSE06's band edges were sought on its k-mesh, at points where the ground state's bands lie at or near their edges, and where its own levels pointed to a narrower gap. So a place that symmetry doesn't fix is usually taken from those bands, and is only rough.", "Coordinates of k are in the reciprocal axes of the conventional cell."], "values": {"band_gap_eV": 4.81, "gap_type": "direct", "valence_top_at": "near k = (0.5, 0.42, −0.03)", "conduction_bottom_at": "near k = (0.5, 0.42, −0.03)", "least_direct_gap_eV": 4.81, "band_gap_with_spin_orbit_eV": 4.8}, "structure": {"cell": {"a": 11.105, "b": 9.323, "c": 8.667, "beta": 107.94}, "sites": [["N", "4e", 0.233, 0.0823, 0.0188], ["H", "4e", 0.0126, 0.2524, 0.1352], ["H", "4e", 0.0256, 0.0221, 0.2895], ["H", "4e", 0.1584, 0.2145, 0.4676], ["H", "4e", 0.178, 0.6674, 0.762], ["H", "4e", 0.2919, 0.1003, 0.9476], ["H", "4e", 0.3061, 0.6214, 0.5738], ["H", "4e", 0.4396, 0.7142, 0.3463], ["Zn", "4e", 0.3638, 0.0202, 0.6529], ["C", "4e", 0.0772, 0.1675, 0.1281], ["C", "4e", 0.0846, 0.039, 0.212], ["C", "4e", 0.1548, 0.1877, 0.0327], ["C", "4e", 0.1681, 0.567, 0.6969], ["C", "4e", 0.2413, 0.5436, 0.5965], ["P", "4e", 0.4616, 0.2142, 0.4118], ["O", "4e", 0.3663, 0.1265, 0.4651], ["O", "4e", 0.4018, 0.1415, 0.8456], ["O", "4e", 0.4163, 0.7582, 0.4383], ["O", "4e", 0.489, 0.6355, 0.212], ["Cl", "4e", 0.1709, 0.5677, 0.1206]], "relaxed_in": "r²SCAN+rVV10", "starting_structure": "a measured one from the Crystallography Open Database"}, "ground_state": {"method": "r²SCAN+rVV10", "program": "dft", "energy_above_hull_meV_per_atom": 125, "band_gap_eV": 3.73, "magnetic_order": "none"}, "notes_on_the_results": {"notes": ["The gap with spin–orbit coupling is HSE06's, less the 0.01 eV that the coupling takes from the gap in r²SCAN on this structure.", "The remaining notes are on the crystal's structure and ground state.", "Its volume ends 5% smaller than in the measured structure from which it began. The calculation leaves out thermal and zero-point expansion."]}, "run_times": {"this_property": ["HSE06 single point with band energies (80 atoms, 6 k-points, bands at 8 k-points): 37 s on 32 vCPUs (AMD EPYC).", "r²SCAN single point, 2 runs (80 atoms): 10 s (12 k-points) and 21 s (48 k-points) on 16 vCPUs (AMD EPYC).", "r²SCAN single point with band energies, 3 runs (80 atoms, 12 k-points): from 21 s (bands at 24 k-points) to 35 s (bands at 61 k-points) on 16 vCPUs (AMD EPYC), summing to 87 s.", "r²SCAN+SOC single point with band energies (80 atoms, 12 k-points, with a search for the band edges over many further k-points): 47 s on 16 vCPUs (AMD EPYC).", "Together these used 64 vCPU-minutes.", "Of these, the runs added for a study of the band edges with spin–orbit coupling (methods run: r²SCAN, r²SCAN+SOC) used 44 vCPU-minutes.", "A calculation may also rest on runs that weren't added for it."]}}